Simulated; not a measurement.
{"formula": "TiIrBi", "space_group": "F-43m", "property": "refractive index and optical absorption", "method": {"name": "r²SCAN by independent particles, moved to HSE06's gap, without excitons, local fields, phonons or spin–orbit coupling", "program": "dft", "known_error": "In our tests on 54 crystals with direct gaps over 1.2 eV, it missed the refractive index measured below the gap by 3% on average, while Abbe numbers were about a quarter too high, and absorption near the edge was often only half the measured."}, "notes": ["The onsets share the error of HSE06's gap. In our tests on nine compounds of Pd, Pt or Ir without moments, none an oxide, fluoride or chloride, HSE06 missed the measured gap by 0.3 eV on average, either way."], "caution": "Some of these results are doubtful; see the notes after them.", "values": {"refractive_index_at_long_wavelengths": 4.22, "electronic_permittivity": 17.8, "refractive_index_at_589_nm": 5.92, "abbe_number": null, "onset_of_direct_absorption_at_1_per_μm_eV": 1.35, "onset_above_band_gap_eV": 0.04, "onset_of_direct_absorption_at_10_per_μm_eV": 2.14, "direct_absorption_at_589_nm_per_μm": 8.0, "efficiency_of_an_ideal_solar_cell_0.5_μm_thick_by_direct_absorption_percent": 31.4}, "structure": {"cell": {"a": 6.267}, "sites": [["Ti", "4a", 0, 0, 0], ["Ir", "4c", 0.25, 0.25, 0.25], ["Bi", "4b", 0.5, 0.5, 0.5]], "relaxed_in": "r²SCAN", "starting_structure": "a calculated one from the Alexandria database"}, "ground_state": {"method": "r²SCAN", "program": "dft", "energy_above_hull_meV_per_atom": 77, "magnetic_order": "none"}, "notes_on_the_results": {"notes": ["Every transition is moved up by 0.37 eV, which makes the least direct gap 1.31 eV, as in HSE06. That is also its band gap.", "The transition across r²SCAN's least direct gap, at Γ, is allowed: its Kane energy 2|p|²/m is 3.92 eV, as a mean over polarisations. That is summed over the 3 transitions within about 0.03 eV of the lowest.", "Up to 8 eV, the mean ε₂, smoothed by 0.1 eV, has 5 peaks, of which the lowest in energy and the most prominent are 37 at 2.7 eV, 18 at 4.0 eV, 23 at 4.5 eV and 15 at 6.0 eV.", "Light of 589 nm lies above the direct gap, so the index there is the real part of a complex one, which we haven't tested and which can change fast with the wavelength. The index rises by 0.4667 from 656 to 486 nm, for an Abbe number of 10.6, which doesn't count, since the crystal absorbs at or near those wavelengths.", "Sunlight (AM1.5G) offers 35.7 mA/cm² above the band gap of 1.31 eV, of which a film 500 nm thick on a mirror, with no reflection at its front, absorbs 33.8. With only the radiative loss of a perfect absorber with that gap, a film's efficiency would be 31.4%.", "Spin–orbit coupling, which is left out, narrows the least direct gap by 0.06 eV, and may move the onsets by as much.", "The remaining notes are on the crystal's structure and ground state.", "Spin–orbit coupling narrows the gap in r²SCAN little, if at all. In our tests on such compounds of Pb, Bi or Po, that gap was typically 20 to 30% narrower than HSE06's, which may itself be too wide."]}, "run_times": {"this_property": ["HSE06 single point with band energies (3 atoms, 6×6×6 k-mesh, bands at 1 k-point): 8 s on 16 vCPUs (AMD EPYC).", "r²SCAN single point with independent-particle optics (3 atoms, 8×8×8 k-mesh, 45 bands, k·p interpolation between the k-points): 18 s on 4 vCPUs (AMD EPYC).", "r²SCAN single point with independent-particle optics (3 atoms, 8×8×8 k-mesh, 1 k-point for the optics, 16 empty bands): 7 s on 4 vCPUs (AMD EPYC).", "Together these used 3.8 vCPU-minutes."]}}